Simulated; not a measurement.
{"material": "amorphous Ta₅₁Si₂₆Ti₂₃ oxide", "nominal_atomic_percent": {"O": 69.28, "Si": 7.99, "Ta": 15.67, "Ti": 7.07}, "how_its_cells_were_made": "The learned potential PET-MAD-S 1.6 cooled 6 melts of about 102 atoms (starting temperature 4000 to 4500 K) at 88 to 99 K/ps, with its pressure corrected to DFT's, to 45% of their starting temperature, and then to 300 K in a few ps. VASP, in r²SCAN+rVV10 without spin, then relaxed each glass's atoms and volume at 0 K. Springs kept the hot anions from pairing. So fast a quench leaves more disorder than a real glass has, and the composition may really crystallise or unmix.", "cell": "Number 2 of 6. One cell's values scatter about the glass's.", "atoms_in_the_cell": {"O": 70, "Si": 8, "Ta": 16, "Ti": 7}, "structure": {"method": "A learned potential's quench, last relaxed in r²SCAN+rVV10 by our DFT code.", "cubic_cell_side_angstrom": 11.002, "positions_angstrom": {"O": [[2.07, 5.14, 0.92], [2.69, 1.4, 5.83], [0.82, 8.65, 10.08], [9.38, 6.0, 4.68], [8.37, 5.57, 7.45], [6.69, 1.15, 4.0], [10.91, 5.43, 7.63], [10.85, 3.77, 5.3], [1.83, 6.58, 4.0], [4.81, 10.03, 0.47], [4.48, 0.29, 8.17], [1.04, 2.64, 7.62], [0.45, 1.49, 4.9], [0.43, 2.86, 1.52], [9.37, 3.34, 0.4], [2.59, 0.31, 3.24], [1.36, 10.45, 8.19], [4.87, 9.16, 6.85], [6.68, 10.08, 5.22], [7.45, 0.11, 7.62], [10.67, 10.59, 1.8], [4.07, 5.48, 3.03], [5.05, 10.24, 3.07], [0.8, 8.07, 2.18], [10.37, 6.11, 10.69], [2.55, 9.31, 5.39], [2.62, 5.53, 9.22], [3.39, 9.11, 9.2], [6.6, 8.02, 1.08], [5.9, 9.2, 9.26], [2.13, 4.63, 6.53], [3.88, 2.88, 7.87], [8.27, 8.0, 6.24], [2.21, 3.64, 3.85], [5.21, 1.94, 9.98], [10.18, 7.83, 8.09], [7.74, 9.92, 2.8], [5.82, 2.05, 6.44], [9.47, 8.39, 0.81], [3.68, 7.42, 0.52], [8.7, 0.79, 0.14], [7.92, 2.31, 9.35], [10.06, 0.98, 8.25], [9.53, 8.41, 3.45], [8.88, 3.76, 3.45], [6.79, 2.83, 0.8], [7.9, 7.23, 9.59], [0.32, 0.85, 10.62], [4.62, 4.23, 5.61], [0.71, 3.77, 9.93], [2.3, 10.17, 0.98], [0.23, 10.02, 4.4], [6.08, 6.85, 7.28], [1.85, 7.84, 7.62], [4.52, 4.11, 0.27], [9.09, 9.71, 9.6], [3.83, 6.78, 5.62], [9.54, 1.33, 2.93], [5.28, 6.44, 9.88], [0.21, 7.37, 5.52], [7.51, 4.74, 10.17], [5.99, 4.24, 7.93], [6.79, 5.08, 4.28], [0.14, 5.43, 2.5], [5.99, 7.48, 4.43], [8.34, 6.26, 2.41], [8.39, 2.56, 5.98], [9.05, 0.37, 5.07], [4.4, 1.74, 1.45], [2.66, 1.47, 9.64]], "Si": [[7.89, 3.27, 10.65], [6.51, 10.58, 3.64], [1.79, 8.96, 8.77], [5.24, 2.67, 0.42], [8.26, 5.24, 3.7], [4.66, 9.71, 8.32], [4.07, 1.65, 8.9], [5.08, 3.41, 6.9]], "Ta": [[7.26, 1.0, 5.91], [9.67, 2.44, 4.61], [10.93, 6.99, 3.59], [10.18, 1.45, 1.1], [6.38, 8.22, 6.04], [6.9, 5.73, 8.64], [3.85, 10.97, 1.78], [8.55, 0.47, 9.15], [1.84, 10.99, 4.86], [9.58, 7.84, 9.89], [5.29, 8.28, 10.84], [0.92, 1.17, 8.88], [9.68, 6.71, 6.66], [0.1, 4.53, 0.5], [1.64, 3.07, 5.58], [3.61, 5.68, 10.72]], "Ti": [[1.28, 4.56, 8.19], [2.29, 5.16, 2.89], [9.7, 10.4, 3.59], [2.27, 7.55, 5.83], [0.73, 9.32, 0.94], [5.04, 5.71, 4.57], [8.22, 8.08, 2.05]]}}, "density": {"method": "The volume that VASP's r²SCAN+rVV10 gave after the learned potential's quench.", "known_error": "It was 4% from the measured density (root mean square) in 45 oxide glasses and dense films.", "g_per_cm3": 5.7}, "thermal_conductivity": {"method": "Calculated by the harmonic theory of Allen and Feldman, in r²SCAN+rVV10 without spin, by our plane-wave PAW DFT code. That relaxed the cell's atoms again at its volume, to 0.003 eV/Å, and found its force constants by perturbation theory, at 500 eV and Γ. They were interpolated to 4×4×4 wavevectors, with the long-ranged forces of the Born charges. A mode's diffusivity sums its couplings to the others by the heat flux, and we gave that sum's delta function a Gaussian's standard deviation of 1.2 meV, which is four spacings of the lower half of the modes. The modes have Bose–Einstein statistics, and the structure is frozen at every temperature. Anharmonicity, the long free paths of sound waves, any electrons' heat and a film's interfaces are left out.", "known_error": "It usually reads low, and it failed its check on films. For about 55 bulk oxide glasses at room temperature, it gave a median 0.8 of the measured value, and 0.65 to 1.1 for eight in ten. About a quarter of those were measured as diffusivities, which we multiplied by our own heat capacities. For 19 oxide and nitride films the median was 0.8 too, but that range was 0.5 to 1.6, and it predicted the changes between one laboratory's films no better than assuming none. In–Zn and In–Ga–Zn oxides read 0.45 to 0.75, and no oxide of Hf or Zr could be checked. Other temperatures are nearly unchecked, and the cold values can be much lower still, as Si₃N₄'s was at 100 K.", "at_300_k_w_per_m_k": 0.707, "along_x_y_and_z_at_300_k_w_per_m_k": [0.745, 0.718, 0.658], "by_temperature_w_per_m_k": {"100 K": 0.349, "150 K": 0.481, "200 K": 0.578, "250 K": 0.651, "300 K": 0.707, "400 K": 0.783, "500 K": 0.829, "600 K": 0.859}}, "dielectric_response": {"method": "Perturbation theory in r²SCAN+rVV10 by our DFT code, on a shifted 2×2×2 mesh, with the ions' part from the harmonic modes at Γ. One soft mode can dominate that part in a cell.", "known_error": "These weren't themselves checked against measurements. In 356 oxide cells both constants were a median 2% above those of a method in VASP, whose static constant erred by about 25% against measured oxides. That one was 1.6 to 1.8 times too high for five of nine films with much La or Zr, and only 0.4 to 0.6 of the four highest measured constants, those of Nb₂O₅, SrTa₂O₆, LaLuO₃ and a bismuth borate.", "electronic_dielectric_constant": 3.98, "static_dielectric_constant": 14.5, "mean_born_charges_e": {"O": -2.32, "Si": 3.95, "Ta": 6.07, "Ti": 4.85}}, "run_times": ["r²SCAN+rVV10 relaxation, perturbation theory with a field and Allen–Feldman sums in our DFT code (101 atoms): 540 s on 16 vCPUs (AMD EPYC)."]}